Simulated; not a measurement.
{"formula": "La3Rh2Zn2Si4", "space_group": "Immm", "property": "orbital make-up of the electronic states", "method": {"name": "r²SCAN, with Löwdin's projections of the states", "program": "our DFT code", "known_error": "In our tests on 61 crystals, our DFT code and VASP agreed within 0.05 eV on a centre and 1 point on a share nine times in ten, but another choice of orbitals often changes a share by 10 to 60% of itself, and typically moves a centre by 0.1 eV, or by 0.3 for an early metal's d and 0.7 for a metal's p."}, "notes": ["Our DFT code projects the states on free atoms' orbitals, made orthogonal by Löwdin's method, and our own script averages over energy, so counts and shares are approximate.", "A shell's centre is the mean energy of the middle 80% of its filled states, over all its element's atoms, and its marks are the means around their 10% and 90% points. Its count includes its share of the bonds, so a formally empty shell has one too.", "In our tests against measurement (in arXiv:1505.05245 and arXiv:2007.11150), r²SCAN put the d states of Zn and Cd 1.6 to 3.2 eV too high.", "Energies are from the Fermi level, and states are counted down to −12 eV, or −17 for La 5d, Zn 3d and Si 3p. A shell may have gaps between its marks, so its centre is a mean and needn't be a level. Weight in a distant band can pull a mark far out, and the centre too.", "Densities of states are of both spins, and are converged to about 5%, except beside narrow peaks and in dips. Those at the Fermi level are averaged over about 0.1 eV, so beside a steep edge they take in its tail.", "The rest of the states lies in shells that aren't named, such as most elements' outer s, or in no orbital, as between the atoms. Most metals' empty p shells aren't projected on, so their neighbours' counts and shares take in part of that weight.", "The d shell of La is wide enough to take in part of the neighbours' states, so its weight in the filled states and at the Fermi level can be too high.", "The f shell of La is empty in the free atom, so its count is mixed in from other states, and its weight in the filled states and at the Fermi level depends much on the projection."], "structure": {"cell": {"a": 4.173, "b": 4.233, "c": 25.262}, "sites": [["La", "2a", 0, 0, 0], ["La", "4j", 0.5, 0, 0.1445], ["Rh", "4j", 0.5, 0, 0.4047], ["Zn", "4i", 0, 0, 0.2496], ["Si", "4i", 0, 0, 0.4522], ["Si", "4j", 0.5, 0, 0.3093]], "relaxed_in": "r²SCAN", "starting_structure": "a calculated one from the Open Quantum Materials Database"}, "values": {"filled_shells": {"La 5d": {"electrons_per_atom": 2.1, "centre_eV": -2.64, "lower_mark_eV": -7.4, "upper_mark_eV": -0.4}, "La 4f": {"electrons_per_atom": 0.2, "centre_eV": -1.62, "lower_mark_eV": -4.6, "upper_mark_eV": -0.2}, "Rh 4d": {"electrons_per_atom": 8.4, "centre_eV": -2.51, "lower_mark_eV": -4.1, "upper_mark_eV": -1.1}, "Zn 3d": {"electrons_per_atom": 9.9, "centre_eV": -7.63, "lower_mark_eV": -8.1, "upper_mark_eV": -7.3}, "Si 3p": {"electrons_per_atom": 3.1, "centre_eV": -2.79, "lower_mark_eV": -6.0, "upper_mark_eV": -0.6}}, "states_at_the_fermi_level_per_eV_per_atom": 0.51, "mean_states_per_eV_per_atom_in_ranges_from_the_fermi_level": {"−1.5 to 0 eV": 0.58, "−0.3 to 0 eV": 0.54, "0 to 0.3 eV": 0.49, "0 to 1.5 eV": 0.43}, "shares_at_the_fermi_level_percent": {"Si 3p": 33, "La 5d": 30, "Rh 4d": 20, "La 4f": 5, "the rest": 12}, "states_at_the_fermi_level_per_eV_per_atom_of_its_element": {"La 5d": 0.56, "La 4f": 0.095, "Rh 4d": 0.56, "Zn 3d": 0.011, "Si 3p": 0.47}}, "ground_state": {"method": "r²SCAN", "program": "our DFT code", "energy_above_hull_meV_per_atom": 90, "magnetic_order": "none"}, "notes_on_the_results": {"notes": ["Within 1.5 eV of the Fermi level the density of states, per eV and atom and averaged over about 0.1 eV, is highest (0.78) at the lower end of that range. Within 1.5 eV of the Fermi level it is lowest (0.22) at the upper end of that range."]}, "run_times": {"this_property": ["Our DFT code, r²SCAN single point with density of states (11 atoms, 9×9×9 k-mesh, 16×16×16 k-mesh for the density of states): 31 s on 16 vCPUs (AMD EPYC)."]}}